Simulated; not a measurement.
{"series": "infrared bands: faces that are ended with CH₃", "what_changes": "the surface", "about": "These values are gathered from the members' own records, and the series may have further members that aren't given here. A pair of members is compared in the methods that have both. The methods disagree on it if two put it in opposite orders, each by more than any stated margin, and it's otherwise too close to tell if one is within that margin. Signs are counted likewise. A percentage is null where the mean size is within the margin. Agreement between methods doesn't show that they're right.", "quantities": [{"quantity": "the harmonic wavenumber of the mean C–H stretch of CH₃ on A, in cm⁻¹", "methods_and_checks": [{"for": ["Si(111), with one CH₃ on each top Si atom"], "about": "Plane-wave PAW DFT on slabs in VASP 6.6.1, with each method's force constants at its own minimum, for the atoms around the named group alone. In the quantity's name, M stands for an added group's central atom, A for one of the face's own atoms other than C, N, O or a chalcogen, and Hal for a halogen. A mean is over r²SCAN+rVV10's modes of that motion, by our code's assignment, whatever their phase or intensity, so neither it nor a highest mode need be where a member's band peaks. The other methods' modes are matched to those. Anharmonicity, which these values lack, lowers a stretch of H by about 4%, or more if it's hydrogen-bonded. Against 31 measured bands of groups on semiconductors, r²SCAN+rVV10's wavenumbers (with anharmonicity for stretches of H, and otherwise harmonic) are a median 0.6% off, or 12 cm⁻¹, with 12 too high. 30 are within 6%, and the worst is 7% off. Of 23 differences of 20 cm⁻¹ or more between like bands, 23 have the right sign, and their median error is 30%. That passed our marks, which were a median of 2.5%, nine in ten within 6%, four signs in five, and differences to 50%."}, {"for": ["α-cristobalite SiO₂(101) with 4.9 Si–CH₃ per nm²"], "about": "Plane-wave PAW DFT on slabs in VASP 6.6.1, with each method's force constants at its own minimum, for the atoms around the named group alone. In the quantity's name, M stands for an added group's central atom, A for one of the face's own atoms other than C, N, O or a chalcogen, and Hal for a halogen. A mean is over r²SCAN+rVV10's modes of that motion, by our code's assignment, whatever their phase or intensity, so neither it nor a highest mode need be where a member's band peaks. The other methods' modes are matched to those. Anharmonicity, which these values lack, lowers a stretch of H by about 4%, or more if it's hydrogen-bonded. Against 27 measured bands of groups on oxides and nitrides, mostly as powders or films, r²SCAN+rVV10's wavenumbers (with anharmonicity for stretches of H, and otherwise harmonic) are a median 1.5% off, or 27 cm⁻¹, with 11 too high. 25 are within 6%, and the worst is 9% off. Of 24 differences of 20 cm⁻¹ or more between like bands, 19 have the right sign, and their median error is 60%. 2 more measured bands couldn't be matched with a calculated one. 1 hadn't finished, and couldn't turn the verdict. That missed our marks, which were a median of 2.5%, nine in ten within 6%, four signs in five, and differences to 50%."}], "members": [{"member": "Si(111), with one CH₃ on each top Si atom", "note": "Here it's the mean C–H stretch of CH₃ on Si.", "r²SCAN+rVV10": 3082.0, "rev-vdW-DF2": 2998.0, "PBEsol": 3009.0}, {"member": "α-cristobalite SiO₂(101) with 4.9 Si–CH₃ per nm²", "note": "Here it's the mean C–H stretch of CH₃ on Si.", "r²SCAN+rVV10": 3087.0, "rev-vdW-DF2": 3002.0, "PBEsol": 3021.0}], "agreement": {"margin": 10.0, "all methods": {"on_each_member's_sign": {"agree": 2, "disagree": 0}, "on_each_pair's_order": {"agree": 0, "disagree": 0, "too_close_to_tell": 1}}, "rev-vdW-DF2 against r²SCAN+rVV10": {"on_each_member's_sign": {"agree": 2, "disagree": 0}, "on_each_pair's_order": {"agree": 0, "disagree": 0, "too_close_to_tell": 1}, "mean_difference": -84.5, "mean_absolute_difference_as_percent_of_the_mean_size": 2.7, "mean_absolute_difference_in_changes_between_members_as_percent_of_their_mean_size": null}, "PBEsol against r²SCAN+rVV10": {"on_each_member's_sign": {"agree": 2, "disagree": 0}, "on_each_pair's_order": {"agree": 0, "disagree": 0, "too_close_to_tell": 1}, "mean_difference": -69.5, "mean_absolute_difference_as_percent_of_the_mean_size": 2.3, "mean_absolute_difference_in_changes_between_members_as_percent_of_their_mean_size": null}}}, {"quantity": "the harmonic wavenumber of the mean umbrella of CH₃ on A, in cm⁻¹", "methods_and_checks": [{"for": ["Si(111), with one CH₃ on each top Si atom"], "about": "Plane-wave PAW DFT on slabs in VASP 6.6.1, with each method's force constants at its own minimum, for the atoms around the named group alone. In the quantity's name, M stands for an added group's central atom, A for one of the face's own atoms other than C, N, O or a chalcogen, and Hal for a halogen. A mean is over r²SCAN+rVV10's modes of that motion, by our code's assignment, whatever their phase or intensity, so neither it nor a highest mode need be where a member's band peaks. The other methods' modes are matched to those. Anharmonicity, which these values lack, lowers a stretch of H by about 4%, or more if it's hydrogen-bonded. Against 31 measured bands of groups on semiconductors, r²SCAN+rVV10's wavenumbers (with anharmonicity for stretches of H, and otherwise harmonic) are a median 0.6% off, or 12 cm⁻¹, with 12 too high. 30 are within 6%, and the worst is 7% off. Of 23 differences of 20 cm⁻¹ or more between like bands, 23 have the right sign, and their median error is 30%. That passed our marks, which were a median of 2.5%, nine in ten within 6%, four signs in five, and differences to 50%."}, {"for": ["amorphous SiO₂ with 4.1 Si–CH₃ per nm²", "α-cristobalite SiO₂(101) with 4.9 Si–CH₃ per nm²"], "about": "Plane-wave PAW DFT on slabs in VASP 6.6.1, with each method's force constants at its own minimum, for the atoms around the named group alone. In the quantity's name, M stands for an added group's central atom, A for one of the face's own atoms other than C, N, O or a chalcogen, and Hal for a halogen. A mean is over r²SCAN+rVV10's modes of that motion, by our code's assignment, whatever their phase or intensity, so neither it nor a highest mode need be where a member's band peaks. The other methods' modes are matched to those. Anharmonicity, which these values lack, lowers a stretch of H by about 4%, or more if it's hydrogen-bonded. Against 27 measured bands of groups on oxides and nitrides, mostly as powders or films, r²SCAN+rVV10's wavenumbers (with anharmonicity for stretches of H, and otherwise harmonic) are a median 1.5% off, or 27 cm⁻¹, with 11 too high. 25 are within 6%, and the worst is 9% off. Of 24 differences of 20 cm⁻¹ or more between like bands, 19 have the right sign, and their median error is 60%. 2 more measured bands couldn't be matched with a calculated one. 1 hadn't finished, and couldn't turn the verdict. That missed our marks, which were a median of 2.5%, nine in ten within 6%, four signs in five, and differences to 50%."}], "members": [{"member": "Si(111), with one CH₃ on each top Si atom", "note": "Here it's the mean umbrella of CH₃ on Si.", "r²SCAN+rVV10": 1242.0, "rev-vdW-DF2": 1210.0, "PBEsol": 1180.0}, {"member": "amorphous SiO₂ with 4.1 Si–CH₃ per nm²", "note": "Here it's the mean umbrella of CH₃ on Si.", "r²SCAN+rVV10": 1277.0, "rev-vdW-DF2": 1247.0, "PBEsol": 1217.0}, {"member": "α-cristobalite SiO₂(101) with 4.9 Si–CH₃ per nm²", "note": "Here it's the mean umbrella of CH₃ on Si.", "r²SCAN+rVV10": 1272.0, "rev-vdW-DF2": 1244.0, "PBEsol": 1215.0}], "agreement": {"margin": 10.0, "all methods": {"on_each_member's_sign": {"agree": 3, "disagree": 0}, "on_each_pair's_order": {"agree": 2, "disagree": 0, "too_close_to_tell": 1}}, "rev-vdW-DF2 against r²SCAN+rVV10": {"on_each_member's_sign": {"agree": 3, "disagree": 0}, "on_each_pair's_order": {"agree": 2, "disagree": 0, "too_close_to_tell": 1}, "mean_difference": -30.0, "mean_absolute_difference_as_percent_of_the_mean_size": 2.4, "mean_absolute_difference_in_changes_between_members_as_percent_of_their_mean_size": 11.4}, "PBEsol against r²SCAN+rVV10": {"on_each_member's_sign": {"agree": 3, "disagree": 0}, "on_each_pair's_order": {"agree": 2, "disagree": 0, "too_close_to_tell": 1}, "mean_difference": -59.7, "mean_absolute_difference_as_percent_of_the_mean_size": 4.7, "mean_absolute_difference_in_changes_between_members_as_percent_of_their_mean_size": 14.3}}}]}